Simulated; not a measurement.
{"formula": "Al(NH3)2Br3", "space_group": "C2/m", "property": "spin–orbit splittings at the band edges", "method": {"name": "r²SCAN with spin–orbit coupling", "program": "dft", "known_error": "In our tests on 11 semiconductors with no atom heavier than tellurium, r²SCAN's split-off energies were typically 5% under the measured ones (in Carrier and Wei, arXiv:cond-mat/0403409), while its gaps are usually too narrow, and its spin splittings have had only one test against measurement (Sakano et al., arXiv:1205.3005)."}, "notes": ["The bands, and so the gap, were made self-consistent with spin–orbit coupling, with no atom moved.", "The crystal has an inversion, which with time reversal keeps every level twofold, so no band's spins are split.", "Coordinates of k are in the reciprocal axes of the conventional cell.", "The remaining notes are on the crystal's structure and ground state.", "The gap in r²SCAN+rVV10 is typically 20 to 30% too narrow, by our tests."], "caution": "The crystal's structure or ground state is in some doubt; see the notes after the results.", "structure": {"cell": {"a": 11.295, "b": 5.18, "c": 7.501, "beta": 130.97}, "sites": [["Al", "2a", 0, 0, 0], ["N", "4i", 0.007, 0, 0.744], ["H", "4i", 0.1024, 0, 0.419], ["H", "8j", 0.065, 0.1588, 0.7535], ["Br", "2b", 0, 0.5, 0], ["Br", "4i", 0.2894, 0, 0.2907]], "relaxed_in": "r²SCAN+rVV10", "starting_structure": "a calculated one, made by putting other elements into a structure from the Materials Project or the Crystallography Open Database and relaxing it with the learned potential PET-OMat"}, "values": {"r²SCAN_gap_without_the_coupling_eV": 4.14, "r²SCAN_gap_with_the_coupling_eV": 4.12, "valence_top_at": "zone-boundary point k = (0.5, 0.5, −0.5)", "conduction_bottom_at": "Γ", "valence_spin_splitting_meV": 0, "valence_spin_splitting_coefficient_α_eV_Å": 0, "conduction_spin_splitting_meV": 0, "conduction_spin_splitting_coefficient_α_eV_Å": 0}, "ground_state": {"method": "r²SCAN+rVV10", "program": "dft", "energy_above_hull_meV_per_atom": 15, "magnetic_order": "none"}, "notes_on_the_results": {"notes": ["Without the coupling, neither edge is a threefold level that lies clear of the other bands, so no split-off energy is given.", "The remaining notes are on the crystal's structure and ground state.", "The crystal lies 15 meV per atom above another structure of this formula, one built by analogy with a form of ScN₂H₆Br₃, in space group P-1."]}, "run_times": {"this_property": ["r²SCAN single point, 2 runs (12 atoms): 3 s (60 k-points) and 6 s (245 k-points) on 4 vCPUs (AMD EPYC).", "r²SCAN single point with band energies (12 atoms, 60 k-points, bands at 116 k-points): 6 s on 16 vCPUs (AMD EPYC).", "r²SCAN single point with band energies, 2 runs (12 atoms, 60 k-points): 4 s (bands at 27 k-points) and 4 s (bands at 15 k-points) on 4 vCPUs (AMD EPYC).", "r²SCAN+SOC single point with band energies (12 atoms, 60 k-points, with a search for the band edges over many further k-points): 7 s on 16 vCPUs (AMD EPYC).", "Together these used 4.6 vCPU-minutes."]}}